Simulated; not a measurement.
{"formula": "Fe2Co3Ge", "space_group": "P-3m1", "property": "magnetic moments under pressure", "method": {"name": "r²SCAN, from cells of slightly less and more volume with the shape and atoms relaxed, at 0 K", "program": "dft", "known_error": "In our tests of r²SCAN on three strongly magnetic metals, the net moment's fall with pressure was within 12% of the measured one in two of them, but three times too small in YFe₂, and in 29 crystals whose d ln m/d ln V was 1 or more, another meta-GGA found no magnetic order in half, and typically differed by a factor of two in the rest."}, "notes": ["The remaining notes are on the crystal's structure and ground state.", "r²SCAN puts the magnetic metals Cr, Fe and Co too low in energy beside many of their compounds, so one that has been made can seem unstable, most of all where that element is among its competing phases.", "r²SCAN can give a metal moments that are too large, or that the real one lacks, and can choose the wrong order."], "structure": {"cell": {"a": 4.026, "c": 4.959}, "sites": [["Fe", "2d", "1/3", "2/3", 0.1686], ["Co", "1a", 0, 0, 0], ["Co", "2d", "1/3", "2/3", 0.673], ["Ge", "1b", 0, 0, 0.5]], "relaxed_in": "r²SCAN", "starting_structure": "a calculated one from the Alexandria database"}, "values": {"log_moment_slope_with_log_volume": 0.28, "hydrostatic_bulk_modulus_GPa": 205}, "ground_state": {"method": "r²SCAN", "program": "dft", "energy_above_hull_meV_per_atom": 5, "magnetic_order": "ferromagnetic"}, "notes_on_the_results": {"notes": ["With 2% less and more volume (steps of 0.02 in ln V), and the shape and atoms relaxed, in the same magnetic order, the pressure changes by +4.25 and −3.93 GPa, which is a bulk modulus of 205 GPa. Each 1% of volume changes a by 0.33% and c by 0.35%.", "The integral of the spin density's size, which is 2.01 μB per atom, changes by −0.60% when squeezed and by +0.51% when stretched, so d ln m/d ln V is 0.28. The net moment changes by −0.025 and +0.008 μB per formula unit."]}, "run_times": {"this_property": ["r²SCAN relaxation in a fixed cell, 5 runs (6 atoms, 1,152 k-points, spin-polarised): from 10 s (1 step) to 13 s (4 steps) on 16 vCPUs (AMD EPYC), summing to 59 s."]}}